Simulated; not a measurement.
{"formula": "La6MnSb2", "space_group": "P-62m", "property": "electric field gradients and quadrupole couplings", "method": {"name": "r²SCAN+rVV10", "program": "dft", "known_error": "In our tests on 74 crystals, none a known magnet or with a U, 83 quadrupole couplings lay typically 10% from the measured ones, but small ones can be far off, and in four salts with nearly degenerate d orbitals Fe's Mössbauer splittings were mostly 1.6 to 3 times too large."}, "notes": ["The gradients are for atoms at rest. Vzz is the tensor's principal value of largest size. A coupling is the size of eQVzz/h, for the isotope's tabulated quadrupole moment Q (Stone, IAEA, INDC(NDS)-0833, 2021). A site's number counts its element's sites in the structure's order.", "Spin–orbit coupling is left out, which can move the gradients at and beside Sb. In our tests it moved some heavy elements' by next to nothing, and Bi's in Bi₂Se₃ by over half.", "The gradients are those of the magnetic state, whose order, uneven filling of the orbitals or slight distortion can give a site a gradient or an asymmetry that the structure's symmetry forbids. Where it makes a site's atoms differ, the largest is given. An NQR line leaves out the hyperfine field of that order, which would split it.", "The remaining notes are on the crystal's structure and ground state.", "r²SCAN+rVV10 can give a metal moments that are too large, or that the real one lacks, and can choose the wrong order."], "caution": "Some of these results are doubtful; see the notes after them.", "values": {"sites": {"La1": {"Vzz_1e21_V_per_m2": 3.56, "asymmetry": 0.46, "isotope": "139La", "quadrupole_coupling_size_MHz": 17.7, "highest_NQR_line_MHz": 3.71}, "La2": {"Vzz_1e21_V_per_m2": -3.2, "asymmetry": 0.11, "isotope": "139La", "quadrupole_coupling_size_MHz": 15.9, "highest_NQR_line_MHz": 3.41}, "Mn": {"Vzz_1e21_V_per_m2": 0.56, "asymmetry": 0.0, "isotope": "55Mn", "quadrupole_coupling_size_MHz": 4.5, "highest_NQR_line_MHz": 1.35}, "Sb": {"Vzz_1e21_V_per_m2": 1.67, "asymmetry": 0.0, "Vzz_axis": "along c", "isotope": "121Sb", "quadrupole_coupling_size_MHz": 22.0, "highest_NQR_line_MHz": 6.59}}}, "structure": {"cell": {"a": 8.626, "c": 4.568}, "sites": [["La", "3f", 0.4146, 0, 0], ["La", "3g", 0.7576, 0, 0.5], ["Mn", "1a", 0, 0, 0], ["Sb", "2d", "1/3", "2/3", 0.5]], "relaxed_in": "r²SCAN+rVV10", "starting_structure": "a calculated one from the Alexandria database"}, "ground_state": {"method": "r²SCAN+rVV10", "program": "dft", "energy_above_hull_meV_per_atom": 33, "magnetic_order": "ferrimagnetic", "kind_of_order_is_decided_in_this_method": false}, "repeats": [{"of": "a calculation of field gradients", "report": ["It gave no result. The electrons did not reach self-consistency."]}], "notes_on_the_results": {"notes": ["By Löwdin's projections, Sb's p orbital along the axis of Vzz holds 1.29 electrons, and the two across it 1.27 each on average. These counts move charge from anions to cations, so they compare only between sites with like neighbours, and to about 0.03 electron. In our tests an imbalance of under 0.2 electron followed the gradient poorly.", "At La1, La2 and Mn, a coarser mesh of k-points may change the gradient by up to a quarter, or by 0.04 × 10²¹ V/m² where it is small.", "The remaining notes are on the crystal's structure and ground state.", "The magnetic order is undecided, since the lowest states are too close to rank with confidence."]}, "run_times": {"this_property": ["r²SCAN+rVV10 single point with electric field gradients, 2 runs (9 atoms, spin-polarised): 2.3 min (896 k-points) and 4.9 min (1,800 k-points) on 16 vCPUs (Intel Xeon).", "r²SCAN+rVV10 single point (9 atoms, 396 k-points, spin-polarised): 87 s on 16 vCPUs (Intel Xeon).", "Together these used 2.3 vCPU-hours."]}}